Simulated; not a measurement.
{"formula": "Co3Ge2", "space_group": "R-3m", "property": "surface energy and work function", "of": {"face": "(0 1 -1 2)", "termination": "Co, with Ge at 0.11 Å beneath it as cut"}, "method": {"name": "r²SCAN on a slab", "program": "dft", "known_error": "In our r²SCAN tests on four faces of Fe and Ni, work functions were 0.25 to 1.0 eV too low, and Fe's mean surface energy matched measurement; other magnets' are untested."}, "notes": ["The slab was started in the crystal's magnetic order, and no other was tried at the face.", "The surface stress is rough: in our test on one face of a metal, it went from 0.8 to 1.9 N/m with the mesh and the thickness.", "The moments are sizes, for each element's outermost atoms, however deep those lie. Each is within a sphere whose radius is about 0.4 of its atom's shortest bond, so a change in that bond at the face changes the value by that alone.", "The cut breaks 17.9 Co–Co (2.46 to 2.67 Å) and 17.9 Co–Ge (2.42 to 2.48 Å) bonds per nm², for the two new faces together.", "The slab is bare and stoichiometric. A learned potential (PET-OMat) chose its cut and starting positions, from which r²SCAN relaxed it. A reconstruction may have been missed, and no other thickness was tried.", "The remaining notes are on the crystal's structure and ground state.", "r²SCAN puts the magnetic metals Cr, Fe and Co too low in energy beside many of their compounds, so one that has been made can seem unstable, most of all where that element is among its competing phases.", "r²SCAN can give a metal moments that are too large, or that the real one lacks, and can choose the wrong order."], "caution": "The crystal's structure or ground state is in some doubt; see the notes after the results.", "values": {"surface_energy_J_per_m2": 1.43, "work_function_eV": 4.63, "tensile_surface_stress_averaged_over_directions_N_per_m": 1.4, "outer_atoms_move_out_from_slab_middle_A": {"Co": -0.07}, "moment_within_spheres_of_topmost_atoms_μB": {"Co": 1.38}, "their_moment_within_spheres_in_the_crystal_μB": {"Co": 1.14}}, "structure": {"cell": {"a": 4.943, "c": 18.397}, "sites": [["Co", "18h", 0.1656, 0.8344, 0.4384], ["Ge", "6c", 0, 0, 0.1176], ["Ge", "6c", 0, 0, 0.3321]], "relaxed_in": "r²SCAN", "starting_structure": "a calculated one from the Open Quantum Materials Database", "slab": {"atoms": 60, "thickness_A": 11.6, "surface_cell": {"a": 4.94, "b": 13.53, "gamma": 90.0}}}, "ground_state": {"method": "r²SCAN", "program": "dft", "energy_above_hull_meV_per_atom": 59, "magnetic_order": "antiferromagnetic"}, "notes_on_the_results": {"notes": ["The remaining notes are on the crystal's structure and ground state.", "Learned potentials relaxed some other structures of this formula and put them higher, and DFT didn't calculate them, so one may still be lower."]}, "run_times": {"this_property": ["The learned potential PET-OMat, first guess at the structure, which DFT may not use (20 atoms): 11 s on 4 vCPUs (AMD EPYC).", "The learned potential PET-OMat, screening and relaxations of candidate slabs, 3 runs (at most 96 atoms): from 47 s (1 face) to 91 s (7 faces) on 16 vCPUs (AMD EPYC), summing to 3.1 min.", "r²SCAN relaxation in a fixed cell, 3 runs (spin-polarised, cell with vacuum): from 51 s (20 atoms, 64 k-points, 5 steps) to 3.9 min (60 atoms, 24 k-points, 4 steps) on 16 vCPUs (Intel Xeon), summing to 8.4 min.", "r²SCAN single point, 6 runs (spin-polarised): from 87 s (20 atoms, 121 k-points, cell with vacuum) to 5.6 min (20 atoms, 748 k-points) on 16 vCPUs (Intel Xeon), summing to 22 min.", "Together these used 8.9 vCPU-hours.", "These runs were for 3 cuts of its faces together."]}}